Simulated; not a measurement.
{"fragment": "CH2CH", "formula": "C2H3", "face": "Ni₂Al₃(10-11)", "about": "Part of a network of reactions for the thermal atomic layer deposition of Ni2Al3 on itself. The slab was cut from the crystal at rev-vdW-DF2's lattice (a = 4.023, c = 4.895 Å), and is 8.5 Å thick, with its lowest 56% of atoms held and Al outermost. In rev-vdW-DF2 it had the lowest surface energy of 27 endings of 9 low-index faces that aren't polar, each in its smallest cell, at chemical potentials midway between those of the film's equilibria with its two neighbouring solids. In rev-vdW-DF2's tests of this slab with Cl, CO and an adatom, a finer k-mesh than the energies' moved an energy of adsorption by up to 0.01 eV (0.9%), a wider cell (where the site was the same) by 0.01 eV (0.9%), and more held layers by 0.04 eV (2.9%), where the percentages are of those energies' mean size.", "method": "Plane-wave PAW DFT. rev-vdW-DF2 made the structures and vibrations, from starts that learned potentials proposed, and r²SCAN+rVV10, optB88-vdW and RPBE are single points on those structures. optB88-vdW is close kin to rev-vdW-DF2, so their agreement shows little, and RPBE has no dispersion, so it binds large fragments too weakly. A star marks what is adsorbed. Each fragment is alone in its cell on a clean face, where a film that grows is crowded and rough. Energies are electronic, with no zero-point energy unless they say so. The slab is Al60Ni30, with its lowest 50 atoms held, in a cell of 1.21 nm² by 25 Å, with a dipole correction. Its k-mesh is 2×2 shifted for structures and 3×3 for energies, which are extrapolated from a Gaussian smearing of 0.2 eV. Each energy had a search for lower electronic states. rev-vdW-DF2's also tested for a magnet, and the other methods have spin only where it found one. Free molecules and solids were relaxed in rev-vdW-DF2 too, in cells and meshes of their own, and each method has one cutoff for them and the slab. Atoms count as bonded within 1.22 times the sum of their covalent radii plus 0.1 Å, and hollows of different stacking aren't told apart. Wavenumbers are with the slab held still, so by the reduced mass the stretch of a bond to one of its atoms is too low, by up to about half where that atom is much the lighter.", "search": "The learned potential PET-MAD relaxed 40 starts, which were made by docking it at random sites. It then tried 16 changes to the lowest. Another learned potential relaxed 96 more starts. DFT relaxed 5 of the proposed structures.", "known_errors": ["Against 9 binding energies of H, O and small molecules on Ru, Rh and Ir, derived from measurements, the mean absolute error was 0.33 eV (29% of the mean size) in rev-vdW-DF2, 0.49 (43%) in r²SCAN+rVV10, 0.33 (29%) in optB88-vdW and 0.29 (25%) in RPBE. In rev-vdW-DF2, all of them were too strong. RPBE's error is mostly that of NH₃ and two alkanes, which it binds too weakly or not at all. In rev-vdW-DF2, 7 differences between them of over 0.2 eV (0.61 on average) were 25% off, and 100% had the right sign. So rev-vdW-DF2 missed our pass mark (0.2 eV and 25%, with differences under 50% off and 85% right in sign). Trends between faces are barely tested. No measured case had a halogen, a precursor or a large ligand, or was on Mo or a compound.", "A random 75 early fragments were searched again, about three times as hard and from another seed. In rev-vdW-DF2 that found a state over 0.1 eV lower (3% of a mean formation energy) in 6 of them, by at most 0.8 eV. The larger ones among them had had about 50 to 65 starts on PET-MAD, where later ones have 112."], "formation_energy_eV": {"reaction": "2 CH4(g) → CH2CH* + 2.5 H2(g)", "rev-vdW-DF2": 1.52, "r²SCAN+rVV10": 1.61, "optB88-vdW": 1.45, "RPBE": 2.21, "range": "0.76 eV, 45% of their mean size (0.16 eV without RPBE)", "signs": "agree"}, "in_rev-vdW-DF2": {"bonded": "C to 2 Al (×2)", "bonds_to_the_slab_Å": {"C1–Al(s)": [1.99, 2.02], "C3–Al(s)": [2.09, 2.32]}, "own_bonds_Å": {"C1–H2": 1.11, "C1–C3": 1.52, "C3–H4": 1.12, "C3–H5": 1.13}, "bader_charge_e": -2.19, "bader_charges_e": {"C1": -1.31, "H2": -0.0, "C3": -0.84, "H4": 0.01, "H5": -0.05}, "work_function_eV": {"clean": 3.87, "with_it": 3.77}, "largest_move_of_a_slab_atom_Å": 0.26, "wavenumbers_cm-1": "199 268 381 397 451 473 690 947 991 1016 1146 1369 2677 2810 2898", "poses_and_their_eV_above_it_on_the_structures_mesh": [["C to 2 Al (×2)", 0.0], ["C to 2 Al; C to 1 Al", 0.02], ["C to 2 Al (×2)", 0.02], ["C to 3 Al; C to 1 Al", 0.03], ["C to 3 Al; C to 1 Al", 0.19]], "structure_Å": "C1 0.00 0.00 1.39; H2 0.58 0.16 2.32; C3 -1.45 -0.41 1.58; H4 -1.61 -1.23 2.33; H5 -2.11 0.38 2.03; Al(s) 1.01 -1.18 0.10; Al(s) 0.27 1.49 0.09; Al(s) -2.60 0.82 -0.02; Al(s) -1.83 -1.73 0.01"}, "run_times": ["a search for a fragment's poses with the learned potential PET-MAD (95 atoms): 184 s on 16 vCPUs (AMD EPYC).", "relaxations with a learned potential, and not DFT (95 atoms): 8 s on one shared H100.", "rev-vdW-DF2 relaxation of a slab, 6 runs (90 to 95 atoms): 31 to 171 s each on 16 vCPUs (AMD EPYC, Intel Xeon).", "rev-vdW-DF2 single point on a slab, with a search for lower electronic states, 4 runs (90 to 95 atoms): 43 to 650 s each on 16 vCPUs (AMD EPYC, Intel Xeon).", "r²SCAN+rVV10 single point on a slab, with a search for lower electronic states, 2 runs (90 to 95 atoms): 135 to 143 s each on 16 vCPUs (AMD EPYC).", "optB88-vdW single point on a slab, with a search for lower electronic states, 2 runs (90 to 95 atoms): 32 to 70 s each on 16 vCPUs (AMD EPYC).", "RPBE single point on a slab, with a search for lower electronic states, 2 runs (90 to 95 atoms): 42 to 43 s each on 16 vCPUs (AMD EPYC, Intel Xeon).", "rev-vdW-DF2 force constants of an adsorbate by finite differences in the DFT code (95 atoms): 419 s on 16 vCPUs (AMD EPYC)."]}